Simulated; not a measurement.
{"formula": "K5NpO6", "space_group": "C2/m", "property": "electric field gradients and quadrupole couplings", "method": {"name": "r²SCAN", "program": "dft", "known_error": "In our tests on 74 crystals, 83 quadrupole couplings of various elements lay typically 10% from the measured ones, and within 25% four times in five, though small ones can be far off."}, "notes": ["The gradients are for atoms at rest. Vzz is the tensor's principal value of largest size. A coupling is the size of eQVzz/h, for the isotope's tabulated quadrupole moment Q (Stone, IAEA, INDC(NDS)-0833, 2021). A site's number counts its element's sites in the structure's order. The gradients are calculated with harder PAW data than usual, which can change the gradients at elements other than Np by about a tenth.", "Spin–orbit coupling is left out, which can move the gradients at and beside Np. In our tests it moved some heavy elements' by next to nothing, and Bi's in Bi₂Se₃ by over half.", "The remaining notes are on the crystal's structure and ground state.", "Where empty 5f levels set the gap, that in r²SCAN can be far narrower than a hybrid functional's, and we haven't tested it against measurement.", "With spin–orbit coupling a gap in r²SCAN is usually too narrow, so it needn't be nearer the real one than the gap without."], "caution": "Some of these results are doubtful; see the notes after them.", "values": {"sites": {"K1": {"Vzz_1e21_V_per_m2": -6.33, "asymmetry": 0.61, "isotope": "39K", "quadrupole_coupling_size_MHz": 9.22, "highest_NQR_line_MHz": 4.89}, "K2": {"Vzz_1e21_V_per_m2": -3.31, "asymmetry": 0.43, "isotope": "39K", "quadrupole_coupling_size_MHz": 4.82, "highest_NQR_line_MHz": 2.48}, "K3": {"Vzz_1e21_V_per_m2": 3.63, "asymmetry": 0.03, "isotope": "39K", "quadrupole_coupling_size_MHz": 5.29, "highest_NQR_line_MHz": 2.64}, "Np": {"Vzz_1e21_V_per_m2": -7.12, "asymmetry": 0.88, "Vzz_axis": "at 76° to its shortest bond (to O)"}, "O1": {"Vzz_1e21_V_per_m2": 3.69, "asymmetry": 0.11, "isotope": "17O", "quadrupole_coupling_size_MHz": 2.29, "highest_NQR_line_MHz": 0.684}, "O2": {"Vzz_1e21_V_per_m2": 3.67, "asymmetry": 0.07, "isotope": "17O", "quadrupole_coupling_size_MHz": 2.27, "highest_NQR_line_MHz": 0.681}}}, "structure": {"cell": {"a": 6.505, "b": 11.114, "c": 6.352, "beta": 110.52}, "sites": [["K", "2a", 0, 0, 0], ["K", "4g", 0, 0.3294, 0], ["K", "4h", 0, 0.1659, 0.5], ["Np", "2d", 0, 0.5, 0.5], ["O", "4i", 0.3132, 0, 0.6952], ["O", "8j", 0.1953, 0.3707, 0.7014]], "relaxed_in": "r²SCAN", "starting_structure": "a calculated one from the Alexandria database"}, "ground_state": {"method": "r²SCAN", "program": "dft", "energy_above_hull_meV_per_atom": 0, "magnetic_order": "none"}, "notes_on_the_results": {"notes": ["Where the asymmetry is near 1, Vzz's sign and axis say little."]}, "run_times": {"this_property": ["r²SCAN single point with electric field gradients (12 atoms, 192 k-points, 800 eV cutoff): 27 s on 4 vCPUs (AMD EPYC)."]}}